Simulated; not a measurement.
{"formula": "Cu2HfSe3", "space_group": "C2/m", "property": "point defect", "of": {"defect": "Nb on Hf's site"}, "method": {"name": "DD-RSH-CAM supercell at one k-point, with the atoms held where r²SCAN left them after a search in PBEsol, and corrected for its size", "program": "VASP 6.6.1, with our DFT code for the band gap and the permittivities, our DFT code for the step to the valence-band top, and pydefect 0.10.1 for the correction", "known_error": "Seventeen donors' levels were 0.19 eV from measured ones on average, but the six deeper than 0.1 eV were 0.4 off and the worst 1.7. Any check of this hybrid's levels against measurement, here or in the notes, used r²SCAN's step from the supercell's highest filled level to the valence-band top. None was repeated with the hybrid's own step, which is used here. That step is calculated in our DFT code, and is taken to be the same in VASP."}, "notes": ["Charges from +1 to −3 were calculated, in a supercell of 48 atoms whose images lie 10.3 Å apart. There, at one mean-value k-point, away from Γ, VASP relaxed 21 defect structures with PBEsol, and then, with r²SCAN, the best at each charge that the defect held. A relaxation stops, often at its first step in the second functional, once it is predicted to gain under 4 meV more in the first or 8 meV in the second, and that gain is counted. One that runs out of steps may have up to 50 meV left. The size correction (after Kumagai and Oba) uses a static permittivity of 10 to 22 by axis.", "Where Nb has a partly filled d or f shell, its levels are less sure, since its structures and spins come from semilocal functionals, and a hybrid too can misplace such a shell.", "Each charge's spin was chosen at a k-point that splits degenerate levels, and in PBEsol unless another came close there, so a higher one may be the true one. Only the nearest neighbours are listed, so longer bonds may be left out.", "The remaining notes are on the crystal's structure and ground state.", "r²SCAN puts Cu's and Ag's filled d levels too high, so such a compound's gap is typically 0.6 to 1.1 eV too narrow, and can close."], "caution": "Some of these results are doubtful; see the notes after them.", "structure": {"cell": {"a": 19.151, "b": 3.855, "c": 6.842, "beta": 96.83}, "sites": [["Cu", "4i", 0.045, 0, 0.1596], ["Cu", "4i", 0.2906, 0, 0.5587], ["Hf", "4i", 0.3524, 0, 0.9525], ["Se", "4i", 0.0848, 0, 0.8328], ["Se", "4i", 0.2459, 0, 0.2153], ["Se", "4i", 0.4161, 0, 0.6451]], "relaxed_in": "r²SCAN", "starting_structure": "a calculated one, made by putting other elements into a structure from the Materials Project or the Crystallography Open Database and relaxing it with the learned potential PET-OMat"}, "values": {"host_band_gap_eV": 1.46, "stable_charges": [1, 0, -1], "transition_levels": [{"charges": "+1/0", "above_valence_band_eV": 0.45, "below_conduction_band_eV": 1.01}, {"charges": "0/-1", "above_valence_band_eV": 1.4, "below_conduction_band_eV": 0.07}]}, "ground_state": {"method": "r²SCAN", "program": "our DFT code", "energy_above_hull_meV_per_atom": 0, "magnetic_order": "none"}, "notes_on_the_results": {"notes": ["VASP then ran DD-RSH-CAM on four of the defect's structures and on the perfect cell, with the atoms held. Those are the states that were stable in r²SCAN or might become so, with any other spin that lay lowest in PBEsol but that neither of the two could hold, and the hybrid hasn't tested any other charge. The valence-band top is the perfect cell's highest level, moved by DD-RSH-CAM's own step from its k-point to the true top, and the gap of 1.5 eV is DD-RSH-CAM's by our DFT code. These values leave out spin–orbit coupling, which narrows the ground state's gap by 0.04 eV. The step from the perfect cell's highest filled level to the valence-band top is 0.25 eV, by two DD-RSH-CAM runs in our DFT code on r²SCAN's structures: the perfect supercell at its one k-point, and the crystal's own cell on a k-mesh. Having only one k-point shifts that level, usually downwards through the exact exchange, and counting the step from it cancels that error. DD-RSH-CAM's share of exact exchange falls from 100% at short range to 10% at long range, which is the inverse of the crystal's electronic permittivity, and is half way between at 0.4 Å. Where a band edge is made of d levels whose shell isn't full, DD-RSH-CAM's gap can be far too wide: by 1 to 3 eV in the monoxides from MnO to NiO (Liu et al., 2020, J. Phys.: Condens. Matter 32, 015502). In our tests it is 0.7 eV too wide in TiO₂, whose shell is empty, and in LiCoO₂, whose cobalt has no moment, it is 6.5 eV where HSE06 gives 4.2. In our tests DD-RSH-CAM gives Cu₂O its measured gap, but makes those of CuCl, CuBr and CuI 0.5 to 0.8 eV too wide.", "As the Fermi level rises through the gap, the defect's charge goes from +1 to 0, then −1. (+1/0) lies 0.45 eV above the valence-band top and 1.01 eV below the conduction-band bottom. (0/−1) lies 1.40 eV above the valence-band top and 0.07 eV below the conduction-band bottom.", "Counting from the valence-band top, the study from r²SCAN's energies, in HSE06's gap of 1.3 eV, has (+1/0) at 0.62 eV. That puts (+1/0) 0.65 eV below HSE06's conduction-band bottom.", "At a charge of +1, it has 6 Se at 2.47 to 2.87 Å and 3 Cu at 2.81 to 2.85 Å, where Hf had 6 Se at 2.55 to 2.87 Å and 3 Cu at 2.81 to 2.92 Å. At a charge of 0, with one unpaired electron and 85% of the atoms' spin on one Nb, it has 6 Se at 2.47 to 2.88 Å and 3 Cu at 2.77 to 2.89 Å, where Hf had 6 Se at 2.55 to 2.87 Å and 3 Cu at 2.81 to 2.92 Å. At a charge of −1, with two unpaired electrons and 88% of the atoms' spin on one Nb, it has 6 Se at 2.60 to 2.83 Å and 3 Cu at 2.80 to 2.96 Å, where Hf had 6 Se at 2.55 to 2.87 Å and 3 Cu at 2.81 to 2.92 Å.", "The level (0/−1) lies so near the conduction-band bottom that the charge −1 may not be stable."]}, "run_times": {"this_property": ["Our DFT code, r²SCAN DFPT permittivity and Born charges with their ground state (12 atoms, 135 k-points, 600-point k-mesh for the density and further k-points of its own for the field's response): 3.0 min on 16 vCPUs (AMD EPYC).", "Our DFT code, RPA@r²SCAN dielectric matrix at one q-point with its ground state (12 atoms, 4 k-points, 1,046 empty bands, 150 eV screening cutoff): 38 s on 16 vCPUs (Intel Xeon).", "Our DFT code, DD-RSH-CAM single point (12 atoms, 64 k-points): 4.2 min on 16 vCPUs (Intel Xeon).", "Our DFT code, DD-RSH-CAM's screened stand-in single point with band energies (12 atoms, 64 k-points, bands at 3 k-points): 4.2 min on 16 vCPUs (Intel Xeon).", "Our DFT code, r²SCAN single point (12 atoms, 36 k-points): 31 s on 4 vCPUs (Intel Xeon).", "Our DFT code, HSE06 single point with band energies (12 atoms, 64 k-points, bands at 3 k-points): 5.1 min on 16 vCPUs (Intel Xeon).", "Our DFT code, r²SCAN single point with band energies (12 atoms, 100 k-points, bands at 4 k-points): 23 s on 4 vCPUs (Intel Xeon).", "Our DFT code, r²SCAN DFPT Γ-point phonons, permittivity and Born charges with their ground state (12 atoms, 135 k-points, 600-point k-mesh for the density and further k-points of its own for the field's response): 11 min on 16 vCPUs (Intel Xeon).", "pydefect, finite-size charge corrections, 32 runs: 2 to 3 s each on 4 vCPUs, summing to 68 s.", "Our DFT code, DD-RSH-CAM single point of the perfect supercell for the step to the valence-band top (48 atoms, 1 k-point): 30 s on 16 vCPUs (Intel Xeon).", "Our DFT code, DD-RSH-CAM single point with band edges for the step to the valence-band top (12 atoms, 84 k-points): 47 s on 16 vCPUs (Intel Xeon).", "Its runs, timed or not, include those on the perfect crystal, and the semilocal search for the defect's structures."]}}